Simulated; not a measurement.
{"formula": "Tm2OS2", "space_group": "P2_1/c", "property": "refractive index and optical absorption", "method": {"name": "r²SCAN by independent particles, moved to HSE06's gap, without excitons, local fields, phonons or spin–orbit coupling", "program": "our DFT code"}, "notes": ["The 4f electrons of Tm are held in the core, so every transition from or to them is missing, and the real crystal can absorb light below these onsets.", "The onsets share the error of HSE06's gap. In our tests on six semiconductors with 4f electrons in the core, HSE06's gap was narrower than the measured one, mostly an edge of absorption, by 0.35 eV on average and by up to 0.6.", "The remaining notes are on the crystal's structure and ground state.", "Tm is calculated as trivalent, with its 4f electrons held in the core, so their moment and levels are left out. Its PAW file is pslibrary's, regenerated with an added f projector that was set by agreement with VASP.", "Tm's empty 4f level may really lie below the conduction band, and narrow the gap.", "The gap in r²SCAN is usually too narrow, unless a real 4f level lies inside it."], "structure": {"cell": {"a": 8.144, "b": 6.757, "c": 6.757, "beta": 99.61}, "sites": [["Tm", "4e", 0.0748, 0.1462, 0.3248], ["Tm", "4e", 0.3605, 0.5532, 0.2502], ["O", "4e", 0.1162, 0.0869, 0.65], ["S", "4e", 0.1813, 0.6309, 0.5802], ["S", "4e", 0.4246, 0.2226, 0.4693]], "relaxed_in": "r²SCAN", "starting_structure": "a calculated one from the Materials Project"}, "values": {"refractive_index_at_long_wavelengths": 2.36, "electronic_permittivity": 5.59, "refractive_index_at_589_nm": 2.46, "refractive_index_at_589_nm_by_polarisation": {"at 48° from a": 2.41, "at 39° from c": 2.48, "along b": 2.49}, "birefringence_at_long_wavelengths": 0.068, "birefringence_at_589_nm": 0.08, "abbe_number": 20, "onset_of_direct_absorption_at_1_per_μm_eV": 3.8, "onset_above_band_gap_eV": 0.12, "onset_of_direct_absorption_at_10_per_μm_eV": 4.21, "direct_absorption_at_589_nm_per_μm": 0, "efficiency_of_an_ideal_solar_cell_0.5_μm_thick_by_direct_absorption_percent": 0.3}, "ground_state": {"method": "r²SCAN", "program": "our DFT code", "energy_above_hull_meV_per_atom": 19, "magnetic_order_without_4f_moments": "none"}, "notes_on_the_results": {"notes": ["Every transition is moved up by 0.61 eV, which makes the least direct gap 3.77 eV, as in HSE06. The band gap in HSE06 is 3.68 eV, and without phonons nothing is absorbed between the two.", "The transition across r²SCAN's least direct gap, at Γ, is weak: its Kane energy 2|p|²/m is 0.33 eV, as a mean over polarisations. The first transition at that point whose mean Kane energy is 1 eV or more lies 0.25 eV higher.", "Some polarisation reaches 1 per μm at 3.77 eV, and at 3.93 eV all of them do, a spread of 0.15 eV. The first polarisation lies at 47° from c and the last along b, 90° apart.", "Up to 11 eV, the mean ε₂, smoothed, has a peak of 9.5 at 6.6 eV."], "on_the_method": {"known_error": "We have no test with 4f electrons held in the core, and in our tests on 54 other crystals with direct gaps over 1.2 eV, it missed the refractive index measured below the gap by 3% on average."}}, "run_times": {"this_property": ["Our DFT code, HSE06 single point with band energies (20 atoms, 18 k-points, bands at 7 k-points): 4.5 min on 16 vCPUs (AMD EPYC).", "Our DFT code, r²SCAN single point with independent-particle optics, 2 runs (20 atoms, 48 k-points): 35 s (1 k-point for the optics, 75 empty bands) and 11 min (113 empty bands) on 4 vCPUs (AMD EPYC).", "Together these used 1.9 vCPU-hours."]}}